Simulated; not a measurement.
{"formula": "W2Rh3Ir3", "space_group": "Pm", "property": "plasma frequency and Fermi velocity", "method": {"name": "r²SCAN", "program": "The DFT code and BoltzTraP2 26.3.1", "known_error": "In our tests on 28 metals, its plasma frequencies missed the measured ones by 13% in the median and were mostly too high, most of all in the magnets Fe and FeSn, at 1.7 and 2.6 times the measured."}, "notes": ["BoltzTraP2 interpolated the bands from 3738 irreducible k-points. The sums over the Fermi surface are at 300 K, without spin–orbit coupling. The plasma frequency is Drude's, unscreened. All electrons are taken to have one mean free path λ, which isn't calculated. Correlations that make electrons heavier are left out."], "values": {"plasma_frequency_eV": 4.54, "rms_fermi_velocity_1e5_m_per_s": 4.18, "resistivity_times_mean_free_path_1e-16_ohm_m2": 10.8, "lowest_plasma_frequency_eV": 4.21, "highest_plasma_frequency_eV": 4.75, "resistivity_times_mean_free_path_along_best_axis_1e-16_ohm_m2": 9.49, "resistivity_times_mean_free_path_along_worst_axis_1e-16_ohm_m2": 12.9}, "structure": {"cell": {"a": 5.478, "b": 4.371, "c": 5.486, "beta": 119.84}, "sites": [["W", "1a", 0, 0, 0], ["W", "1b", 0.3345, 0.5, 0.6716], ["Rh", "1a", 0.0027, 0, 0.5008], ["Rh", "1a", 0.5006, 0, 0.5011], ["Rh", "1b", 0.8361, 0.5, 0.1717], ["Ir", "1a", 0.5032, 0, 0.0035], ["Ir", "1b", 0.3371, 0.5, 0.1731], ["Ir", "1b", 0.8341, 0.5, 0.6699]], "relaxed_in": "r²SCAN", "starting_structure": "a calculated one from the Open Quantum Materials Database"}, "ground_state": {"method": "r²SCAN", "program": "dft", "energy_above_hull_meV_per_atom": 1, "magnetic_order": "none"}, "notes_on_the_results": {"notes": ["The plasma frequency is 4.75 eV along b, 4.66 at 6° from a and 4.21 at 6° from the normal to the ab plane, with a root mean square of 4.54. On their own k-mesh, these sums have 0.64 states per eV and atom at the Fermi level.", "The resistivity times λ is 9.49 × 10⁻¹⁶ Ω m² along b, 10.5 at 7° from a and 12.9 at 7° from the normal to the ab plane, with a harmonic mean of 10.8."]}, "run_times": {"this_property": ["r²SCAN single point with band energies, 10 runs (8 atoms, 441 k-points): from 14 s (bands at 717 k-points) to 66 s (bands at 320 k-points) on 16 vCPUs, summing to 5.3 min.", "BoltzTraP2, band interpolation and Boltzmann transport, 3 runs (8 atoms, 9 bands): from 10 s (198 irreducible k-points) to 19 s (1,434 irreducible k-points) on 4 vCPUs (AMD EPYC), summing to 40 s.", "BoltzTraP2, band interpolation and Boltzmann transport (8 atoms, 9 bands, 3,738 irreducible k-points): 39 s on 32 vCPUs (AMD EPYC).", "Together these used 1.8 vCPU-hours."]}}